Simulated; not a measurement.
{"formula": "Ca3Cu11", "space_group": "Immm", "property": "plasma frequency and Fermi velocity", "method": {"name": "r²SCAN", "program": "The DFT code and BoltzTraP2 26.3.1", "known_error": "In our tests on 28 metals, its plasma frequencies missed the measured ones by 13% in the median and were mostly too high, most of all in the magnets Fe and FeSn, at 1.7 and 2.6 times the measured."}, "notes": ["BoltzTraP2 interpolated the bands from 7244 irreducible k-points. The sums over the Fermi surface are at 300 K, without spin–orbit coupling. The plasma frequency is Drude's, unscreened. All electrons are taken to have one mean free path λ, which isn't calculated. Correlations that make electrons heavier are left out."], "caution": "The crystal's structure or ground state is in some doubt; see the notes after the results.", "structure": {"cell": {"a": 4.072, "b": 9.31, "c": 12.145}, "sites": [["Ca", "2a", 0, 0, 0], ["Ca", "4i", 0, 0, 0.3067], ["Cu", "2d", 0.5, 0, 0.5], ["Cu", "4h", 0, 0.2122, 0.5], ["Cu", "8l", 0, 0.2787, 0.107], ["Cu", "8l", 0, 0.3077, 0.3063]], "relaxed_in": "r²SCAN", "starting_structure": "a calculated one from the Alexandria database"}, "values": {"plasma_frequency_eV": 5.2, "rms_fermi_velocity_1e5_m_per_s": 6.9, "resistivity_times_mean_free_path_1e-16_ohm_m2": 13.1, "lowest_plasma_frequency_eV": 4.17, "highest_plasma_frequency_eV": 5.66, "resistivity_times_mean_free_path_along_best_axis_1e-16_ohm_m2": 11.4, "resistivity_times_mean_free_path_along_worst_axis_1e-16_ohm_m2": 18.4}, "ground_state": {"method": "r²SCAN", "program": "dft", "energy_above_hull_meV_per_atom": 61, "magnetic_order": "none"}, "notes_on_the_results": {"notes": ["The plasma frequency is 5.66 eV along c, 5.63 along a and 4.17 along b, with a root mean square of 5.20. On their own k-mesh, these sums have 0.36 states per eV and atom at the Fermi level.", "The resistivity times λ is 11.4 × 10⁻¹⁶ Ω m² along c, 11.5 along a and 18.4 along b, with a harmonic mean of 13.1.", "The remaining notes are on the crystal's structure and ground state.", "The crystal's relaxation moved far from the starting structure."]}, "run_times": {"this_property": ["r²SCAN single point with band energies, 26 runs (14 atoms, 288 k-points): from 14 s (bands at 64 k-points) to 1.9 min (bands at 604 k-points) on 16 vCPUs, summing to 27 min.", "BoltzTraP2, band interpolation and Boltzmann transport, 5 runs (14 atoms, 8 bands): from 6 s (64 irreducible k-points) to 41 s (2,576 irreducible k-points) on 4 vCPUs (AMD EPYC), summing to 70 s.", "BoltzTraP2, band interpolation and Boltzmann transport (14 atoms, 8 bands, 7,244 irreducible k-points): 2.6 min on 32 vCPUs (Intel Xeon).", "Together these used 8.6 vCPU-hours."]}}